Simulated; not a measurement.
{"series": "On α-AlF₃(01-12) at its fivefold site, one Al atom takes one hfac after another", "what_changes": "their number", "about": "These values are gathered from the members' own records, and the series may have further members that aren't given here. A pair of members is compared in the methods that have both. The methods disagree on it if two put it in opposite orders, each by more than any stated margin, and it's otherwise too close to tell if one is within that margin. Signs are counted likewise. A percentage is null where the mean size is within the margin. Agreement between methods doesn't show that they're right.", "quantities": [{"quantity": "the energy to take up the last ligand from its acid, in eV", "methods_and_checks": ["A model of a step in thermal atomic layer etching. Materials and reagents are varied systematically, so this pair needn't be a known or workable etch. Each value is the energy of its equation's right side less the left, so a large positive one is a very unfavourable step. What isn't in square brackets is a gas. Each gas is the one written molecule, though some would condense or form dimers, as those of Al and Ga do strongly. Plane-wave PAW DFT, with no zero-point terms. Learned potentials proposed the structures, r²SCAN+rVV10 converged them, and any other method is a single point on those. RPBE has no dispersion term, so can put a state that dispersion binds, as it does a large adsorbed molecule, far too high. This sort missed our check against the temperatures at which chlorosilanes and TiCl₄ begin to etch fluoride powders, which tests only an order. Over 17 cases, the energy of an atom's whole removal from one flat face in r²SCAN+rVV10 put 28 of 38 like pairs (74%) in the measured order, where the mark was 75% and chance gives 50%. Those cases rest on seven slabs, and no other ligand or sort of surface was tested. With two or more ligands on the atom, one search alone can miss a far lower form. "], "members": [{"member": "1", "note": "[surface] + Hhfac → [Al with 1 hfac] + HF. hfac is hexafluoroacetylacetonate.", "r²SCAN+rVV10": -1.25, "HSE06-D3(BJ)": -0.93, "rev-vdW-DF2": -0.86, "RPBE": 0.42, "ωB97M-V": -1.21}, {"member": "2", "note": "[Al with 1 hfac] + Hhfac → [Al with 2 hfac] + HF. hfac is hexafluoroacetylacetonate. By a learned potential, the surface with 2 hfac on its Al atom and 2 F fewer is metastable by about 2.0 eV.", "r²SCAN+rVV10": 0.89, "HSE06-D3(BJ)": 1.32, "rev-vdW-DF2": 1.22, "RPBE": 3.0, "ωB97M-V": 0.84}, {"member": "3", "note": "[Al with 2 hfac] + Hhfac → [Al with 3 hfac] + HF. hfac is hexafluoroacetylacetonate. By a learned potential, the surface with 3 hfac on its Al atom and 3 F fewer is metastable by about 3.6 eV.", "r²SCAN+rVV10": 0.99, "HSE06-D3(BJ)": 1.04, "rev-vdW-DF2": 0.92, "RPBE": 1.24, "ωB97M-V": 0.97}], "agreement": {"margin": 0.03, "all methods but RPBE": {"on_each_member's_sign": {"agree": 3, "disagree": 0}, "on_each_pair's_order": {"agree": 2, "disagree": 1}}, "all methods": {"on_each_member's_sign": {"agree": 2, "disagree": 1}, "on_each_pair's_order": {"agree": 2, "disagree": 1}}, "HSE06-D3(BJ) against r²SCAN+rVV10": {"on_each_member's_sign": {"agree": 3, "disagree": 0}, "on_each_pair's_order": {"agree": 2, "disagree": 1}, "mean_difference": 0.267, "mean_absolute_difference_as_percent_of_the_mean_size": 25.6, "mean_absolute_difference_in_changes_between_members_as_percent_of_their_mean_size": 17.0}, "rev-vdW-DF2 against r²SCAN+rVV10": {"on_each_member's_sign": {"agree": 3, "disagree": 0}, "on_each_pair's_order": {"agree": 2, "disagree": 1}, "mean_difference": 0.217, "mean_absolute_difference_as_percent_of_the_mean_size": 25.2, "mean_absolute_difference_in_changes_between_members_as_percent_of_their_mean_size": 20.5}, "ωB97M-V against r²SCAN+rVV10": {"on_each_member's_sign": {"agree": 3, "disagree": 0}, "on_each_pair's_order": {"agree": 3, "disagree": 0}, "mean_difference": -0.01, "mean_absolute_difference_as_percent_of_the_mean_size": 3.5, "mean_absolute_difference_in_changes_between_members_as_percent_of_their_mean_size": 4.0}, "RPBE against r²SCAN+rVV10": {"on_each_member's_sign": {"agree": 2, "disagree": 1}, "on_each_pair's_order": {"agree": 2, "disagree": 1}, "mean_difference": 1.34, "mean_absolute_difference_as_percent_of_the_mean_size": 128.8, "mean_absolute_difference_in_changes_between_members_as_percent_of_their_mean_size": 83.0}}}, {"quantity": "the energy for the atom to leave with its ligands, in eV", "methods_and_checks": ["A model of a step in thermal atomic layer etching. Materials and reagents are varied systematically, so this pair needn't be a known or workable etch. Each value is the energy of its equation's right side less the left, so a large positive one is a very unfavourable step. What isn't in square brackets is a gas. Each gas is the one written molecule, though some would condense or form dimers, as those of Al and Ga do strongly. Plane-wave PAW DFT, with no zero-point terms. Learned potentials proposed the structures, r²SCAN+rVV10 converged them, and any other method is a single point on those. RPBE has no dispersion term, so can put a state that dispersion binds, as it does a large adsorbed molecule, far too high. This sort missed our check against the temperatures at which chlorosilanes and TiCl₄ begin to etch fluoride powders, which tests only an order. Over 17 cases, the energy of an atom's whole removal from one flat face in r²SCAN+rVV10 put 28 of 38 like pairs (74%) in the measured order, where the mark was 75% and chance gives 50%. Those cases rest on seven slabs, and no other ligand or sort of surface was tested. With two or more ligands on the atom, one search alone can miss a far lower form. "], "members": [{"member": "1", "note": "[Al with 1 hfac] → [vacancy] + AlF₂(hfac). In r²SCAN+rVV10 the vacancy can heal by 0.7 eV.", "r²SCAN+rVV10": 6.0, "HSE06-D3(BJ)": 5.23, "rev-vdW-DF2": 4.82, "RPBE": 2.17, "ωB97M-V": 5.74}, {"member": "2", "note": "[Al with 2 hfac] → [vacancy] + AlF(hfac)₂. By a learned potential, the surface with 2 hfac on its Al atom and 2 F fewer is metastable by about 2.0 eV. In r²SCAN+rVV10 the vacancy can heal by 0.7 eV.", "r²SCAN+rVV10": 4.99, "HSE06-D3(BJ)": 3.81, "rev-vdW-DF2": 3.57, "RPBE": -0.64, "ωB97M-V": 4.75}, {"member": "3", "note": "[Al with 3 hfac] → [vacancy] + Al(hfac)₃. By a learned potential, the surface with 3 hfac on its Al atom and 3 F fewer is metastable by about 3.6 eV. In r²SCAN+rVV10 the vacancy can heal by 0.7 eV.", "r²SCAN+rVV10": 3.52, "HSE06-D3(BJ)": 2.35, "rev-vdW-DF2": 2.26, "RPBE": -1.88, "ωB97M-V": 3.27}], "agreement": {"margin": 0.03, "all methods but RPBE": {"on_each_member's_sign": {"agree": 3, "disagree": 0}, "on_each_pair's_order": {"agree": 3, "disagree": 0}}, "all methods": {"on_each_member's_sign": {"agree": 1, "disagree": 2}, "on_each_pair's_order": {"agree": 3, "disagree": 0}}, "HSE06-D3(BJ) against r²SCAN+rVV10": {"on_each_member's_sign": {"agree": 3, "disagree": 0}, "on_each_pair's_order": {"agree": 3, "disagree": 0}, "mean_difference": -1.04, "mean_absolute_difference_as_percent_of_the_mean_size": 21.5, "mean_absolute_difference_in_changes_between_members_as_percent_of_their_mean_size": 16.5}, "rev-vdW-DF2 against r²SCAN+rVV10": {"on_each_member's_sign": {"agree": 3, "disagree": 0}, "on_each_pair's_order": {"agree": 3, "disagree": 0}, "mean_difference": -1.29, "mean_absolute_difference_as_percent_of_the_mean_size": 26.6, "mean_absolute_difference_in_changes_between_members_as_percent_of_their_mean_size": 9.7}, "ωB97M-V against r²SCAN+rVV10": {"on_each_member's_sign": {"agree": 3, "disagree": 0}, "on_each_pair's_order": {"agree": 3, "disagree": 0}, "mean_difference": -0.25, "mean_absolute_difference_as_percent_of_the_mean_size": 5.2, "mean_absolute_difference_in_changes_between_members_as_percent_of_their_mean_size": 0.8}, "RPBE against r²SCAN+rVV10": {"on_each_member's_sign": {"agree": 1, "disagree": 2}, "on_each_pair's_order": {"agree": 3, "disagree": 0}, "mean_difference": -4.95, "mean_absolute_difference_as_percent_of_the_mean_size": 102.4, "mean_absolute_difference_in_changes_between_members_as_percent_of_their_mean_size": 72.6}}}, {"quantity": "the energy of the whole removal from this site, in eV", "methods_and_checks": ["A model of a step in thermal atomic layer etching. Materials and reagents are varied systematically, so this pair needn't be a known or workable etch. Each value is the energy of its equation's right side less the left, so a large positive one is a very unfavourable step. What isn't in square brackets is a gas. Each gas is the one written molecule, though some would condense or form dimers, as those of Al and Ga do strongly. Plane-wave PAW DFT, with no zero-point terms. Learned potentials proposed the structures, r²SCAN+rVV10 converged them, and any other method is a single point on those. RPBE has no dispersion term, so can put a state that dispersion binds, as it does a large adsorbed molecule, far too high. This sort missed our check against the temperatures at which chlorosilanes and TiCl₄ begin to etch fluoride powders, which tests only an order. Over 17 cases, the energy of an atom's whole removal from one flat face in r²SCAN+rVV10 put 28 of 38 like pairs (74%) in the measured order, where the mark was 75% and chance gives 50%. Those cases rest on seven slabs, and no other ligand or sort of surface was tested. With two or more ligands on the atom, one search alone can miss a far lower form. "], "members": [{"member": "1", "note": "[surface] + Hhfac → [vacancy] + AlF₂(hfac) + HF. In r²SCAN+rVV10 the vacancy can heal by 0.7 eV.", "r²SCAN+rVV10": 4.75, "HSE06-D3(BJ)": 4.3, "rev-vdW-DF2": 3.95, "RPBE": 2.58, "ωB97M-V": 4.53}, {"member": "2", "note": "[surface] + 2 Hhfac → [vacancy] + AlF(hfac)₂ + 2 HF. In r²SCAN+rVV10 the vacancy can heal by 0.7 eV.", "r²SCAN+rVV10": 4.62, "HSE06-D3(BJ)": 4.19, "rev-vdW-DF2": 3.93, "RPBE": 2.77, "ωB97M-V": 4.38}, {"member": "3", "note": "[surface] + 3 Hhfac → [vacancy] + Al(hfac)₃ + 3 HF. In r²SCAN+rVV10 the vacancy can heal by 0.7 eV.", "r²SCAN+rVV10": 4.14, "HSE06-D3(BJ)": 3.77, "rev-vdW-DF2": 3.54, "RPBE": 2.78, "ωB97M-V": 3.88}], "agreement": {"margin": 0.03, "all methods but RPBE": {"on_each_member's_sign": {"agree": 3, "disagree": 0}, "on_each_pair's_order": {"agree": 2, "disagree": 0, "too_close_to_tell": 1}}, "all methods": {"on_each_member's_sign": {"agree": 3, "disagree": 0}, "on_each_pair's_order": {"agree": 0, "disagree": 2, "too_close_to_tell": 1}}, "HSE06-D3(BJ) against r²SCAN+rVV10": {"on_each_member's_sign": {"agree": 3, "disagree": 0}, "on_each_pair's_order": {"agree": 3, "disagree": 0}, "mean_difference": -0.417, "mean_absolute_difference_as_percent_of_the_mean_size": 9.3, "mean_absolute_difference_in_changes_between_members_as_percent_of_their_mean_size": 13.1}, "rev-vdW-DF2 against r²SCAN+rVV10": {"on_each_member's_sign": {"agree": 3, "disagree": 0}, "on_each_pair's_order": {"agree": 2, "disagree": 0, "too_close_to_tell": 1}, "mean_difference": -0.697, "mean_absolute_difference_as_percent_of_the_mean_size": 15.5, "mean_absolute_difference_in_changes_between_members_as_percent_of_their_mean_size": 32.8}, "ωB97M-V against r²SCAN+rVV10": {"on_each_member's_sign": {"agree": 3, "disagree": 0}, "on_each_pair's_order": {"agree": 3, "disagree": 0}, "mean_difference": -0.24, "mean_absolute_difference_as_percent_of_the_mean_size": 5.3, "mean_absolute_difference_in_changes_between_members_as_percent_of_their_mean_size": 6.6}, "RPBE against r²SCAN+rVV10": {"on_each_member's_sign": {"agree": 3, "disagree": 0}, "on_each_pair's_order": {"agree": 0, "disagree": 2, "too_close_to_tell": 1}, "mean_difference": -1.79, "mean_absolute_difference_as_percent_of_the_mean_size": 39.8, "mean_absolute_difference_in_changes_between_members_as_percent_of_their_mean_size": 132.8}}}, {"quantity": "the energy of the whole removal from the bulk crystal, in eV", "methods_and_checks": ["A model of a step in thermal atomic layer etching. Materials and reagents are varied systematically, so this pair needn't be a known or workable etch. Each value is the energy of its equation's right side less the left, so a large positive one is a very unfavourable step. What isn't in square brackets is a gas. Each gas is the one written molecule, though some would condense or form dimers, as those of Al and Ga do strongly. Plane-wave PAW DFT, with no zero-point terms. Learned potentials proposed the structures, r²SCAN+rVV10 converged them, and any other method is a single point on those. RPBE has no dispersion term, so can put a state that dispersion binds, as it does a large adsorbed molecule, far too high. This sort missed our check against the temperatures at which chlorosilanes and TiCl₄ begin to etch fluoride powders, which tests only an order. Over 17 cases, the energy of an atom's whole removal from one flat face in r²SCAN+rVV10 put 28 of 38 like pairs (74%) in the measured order, where the mark was 75% and chance gives 50%. Those cases rest on seven slabs, and no other ligand or sort of surface was tested. With two or more ligands on the atom, one search alone can miss a far lower form. "], "members": [{"member": "1", "note": "[Al's share of the crystal] + Hhfac → AlF₂(hfac) + HF.", "r²SCAN+rVV10": 2.48, "HSE06-D3(BJ)": 2.2, "rev-vdW-DF2": 2.03, "RPBE": 1.16, "ωB97M-V": 2.32}, {"member": "2", "note": "[Al's share of the crystal] + 2 Hhfac → AlF(hfac)₂ + 2 HF.", "r²SCAN+rVV10": 2.36, "HSE06-D3(BJ)": 2.1, "rev-vdW-DF2": 2.0, "RPBE": 1.35, "ωB97M-V": 2.17}, {"member": "3", "note": "[Al's share of the crystal] + 3 Hhfac → Al(hfac)₃ + 3 HF.", "r²SCAN+rVV10": 1.88, "HSE06-D3(BJ)": 1.67, "rev-vdW-DF2": 1.61, "RPBE": 1.35, "ωB97M-V": 1.67}], "agreement": {"margin": 0.03, "all methods but RPBE": {"on_each_member's_sign": {"agree": 3, "disagree": 0}, "on_each_pair's_order": {"agree": 2, "disagree": 0, "too_close_to_tell": 1}}, "all methods": {"on_each_member's_sign": {"agree": 3, "disagree": 0}, "on_each_pair's_order": {"agree": 0, "disagree": 2, "too_close_to_tell": 1}}, "HSE06-D3(BJ) against r²SCAN+rVV10": {"on_each_member's_sign": {"agree": 3, "disagree": 0}, "on_each_pair's_order": {"agree": 3, "disagree": 0}, "mean_difference": -0.25, "mean_absolute_difference_as_percent_of_the_mean_size": 11.2, "mean_absolute_difference_in_changes_between_members_as_percent_of_their_mean_size": 11.7}, "rev-vdW-DF2 against r²SCAN+rVV10": {"on_each_member's_sign": {"agree": 3, "disagree": 0}, "on_each_pair's_order": {"agree": 2, "disagree": 0, "too_close_to_tell": 1}, "mean_difference": -0.36, "mean_absolute_difference_as_percent_of_the_mean_size": 16.1, "mean_absolute_difference_in_changes_between_members_as_percent_of_their_mean_size": 30.0}, "ωB97M-V against r²SCAN+rVV10": {"on_each_member's_sign": {"agree": 3, "disagree": 0}, "on_each_pair's_order": {"agree": 3, "disagree": 0}, "mean_difference": -0.187, "mean_absolute_difference_as_percent_of_the_mean_size": 8.3, "mean_absolute_difference_in_changes_between_members_as_percent_of_their_mean_size": 8.3}, "RPBE against r²SCAN+rVV10": {"on_each_member's_sign": {"agree": 3, "disagree": 0}, "on_each_pair's_order": {"agree": 0, "disagree": 2, "too_close_to_tell": 1}, "mean_difference": -0.953, "mean_absolute_difference_as_percent_of_the_mean_size": 42.6, "mean_absolute_difference_in_changes_between_members_as_percent_of_their_mean_size": 131.7}}}]}